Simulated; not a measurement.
{"formula": "RbKPdH2", "space_group": "I4mm", "property": "spin–orbit splittings at the band edges", "method": {"name": "r²SCAN with spin–orbit coupling", "program": "dft", "known_error": "In our tests on 11 semiconductors with no atom heavier than tellurium, r²SCAN's split-off energies were typically 5% under the measured ones (in Carrier and Wei, arXiv:cond-mat/0403409), while its gaps are usually too narrow, and its spin splittings have had only one test against measurement (Sakano et al., arXiv:1205.3005)."}, "notes": ["The bands, and so the gap, were made self-consistent with spin–orbit coupling, with no atom moved.", "Coordinates of k are in the reciprocal axes of the conventional cell.", "The remaining notes are on the crystal's structure and ground state.", "The gap in r²SCAN is typically 20 to 30% too narrow, by our tests."], "structure": {"cell": {"a": 4.209, "c": 12.553}, "sites": [["Rb", "2a", 0, 0, 0], ["K", "2a", 0, 0, 0.2697], ["Pd", "2a", 0, 0, 0.6383], ["H", "2a", 0, 0, 0.5023], ["H", "2a", 0, 0, 0.7718]], "relaxed_in": "r²SCAN", "starting_structure": "a calculated one from the Open Quantum Materials Database"}, "values": {"r²SCAN_gap_without_the_coupling_eV": 1.27, "r²SCAN_gap_with_the_coupling_eV": 1.25, "valence_top_at": "zone-boundary point k = (0.5, 0.5, 0.5)", "conduction_bottom_at": "near k = (0.5, 0, 0)", "valence_spin_splitting_meV": 0, "conduction_spin_splitting_meV": 6}, "ground_state": {"method": "r²SCAN", "program": "dft", "energy_above_hull_meV_per_atom": 6, "magnetic_order": "none"}, "notes_on_the_results": {"notes": ["Without the coupling, neither edge is a threefold level that lies clear of the other bands, so no split-off energy is given.", "Spins at the valence edge: the band's two branches lie within 1 meV of each other. The edge is a valley away from the k-points at which time reversal makes them meet, so it has no linear coefficient. Of such points the band comes nearest to the edge at the zone-boundary point k = (0.5, 0.5, 0), 2.9 meV lower, near which its branches part by 2αk, with α of 0.06 eV Å along [1 −1 0], under 0.05 along [1 1 0], and next to nothing at right angles to both.", "Spins at the conduction edge: the band's two branches lie 5.6 meV apart. The edge is a valley away from the k-points at which time reversal makes them meet, so it has no linear coefficient. Of such points the band comes nearest to the edge at the zone-boundary point k = (0.5, 0, 0.5), 181 meV higher, near which its branches part by 2αk, with α of 0.06 eV Å roughly along [3 0 −1], under 0.05 along [0 1 0], and next to nothing at right angles to both."]}, "run_times": {"this_property": ["r²SCAN+SOC single point with band energies (5 atoms, 100 k-points, with a search for the band edges over many further k-points): 10 s on 16 vCPUs (AMD EPYC)."]}}